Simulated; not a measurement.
{"material": "Ti₂Ga₃ on InGaP₂(110)", "family": "metallic compounds on III–V and II–VI semiconductors", "design": {"semiconductor": "InGaP2", "face": "(110)", "contact": "Ti2Ga3"}, "name": "Ti₂Ga₃ on InGaP₂(110)", "semiconductor": "InGaP2", "semiconductor_face": "(110)", "contact": "Ti2Ga3", "contact_structure": "relaxed from COD 1522704", "contact_space_group": "P4/m", "spin": "none, so any magnetic order is left out", "terminating_element": null, "segregated_element": null, "method": "Periodic cells of alternating semiconductor and contact, each with two interfaces and its own orientation of the contact, which takes the strain. The learned potential PET-MAD chose each cell's endings and arrangement. Our DFT code then relaxed all but the semiconductor's middle in r²SCAN (with that build's own PAW datasets, at 480 eV). That build's own runs of the bulk crystals set its energies and levels against tables of the crystals' lattices, energies of formation and HSE06 band edges. Those tables and the comparison with measurements were made beforehand, with older builds of our DFT code. A barrier joins r²SCAN's Fermi level to the bulk's HSE06 band edges through the electrostatic potential in that middle, with spin–orbit coupling in the valence edge. It and the interface energy are means of the cell's two interfaces. The interface energy is against the bulk semiconductor and the strained contact, whose strain energy is the learned potential's, at the chemical potentials given, which are in the middle of any range that is left free, and against the pure element for any added atoms. That with no reservoir has each cell at the potentials that favour it least, of those that the two crystals allow with the difference between the two mixed elements held as given. A relaxation has settled once its forces are under 0.12 eV/Å and the next step promises under 0.03 eV, or once they are under 0.35 eV/Å and two steps have gained under 0.03 eV.", "check_against_measurements": {"summary": "This method failed its comparison with measurements on such contacts. Against 47 published barriers of cleanly laid contacts on III–V crystals, nearly all pure metals and two on an antimony-covered face, it was 0.30 eV off (root mean square), and 0.19 eV too low on average. The difference between two contacts on one crystal was 0.22 eV off, which is worse than the 0.17 eV of predicting none, though the difference between two semiconductors under one metal did beat that. These compounds, the ordered alloys and interface energies are unchecked. So these values are this method's, and aren't known to be a real contact's.", "properties": {}}, "notes": ["every interface is clean and at 0 K; the search lets the outer 3 to 4 Å of each crystal mix, which for a reactive metal can take up most or all of the contact, as that may be only 11 Å thick", "the search is short and can miss the lowest arrangement, and the barriers have no image lowering or band bending", "the k-mesh is shifted to leave out the zone's centre, so states at a band's very edge aren't sampled; a negative barrier means that the Fermi level lies in the band, and its size is rough", "VASP supplied the band edges' small steps from the k-mesh to the true extrema, and the spin–orbit shift", "the two mixed elements' chemical potentials differ as the energies of formation of InP and GaP do, or as nearly as the contact allows", "InGaP₂ is an ordered crystal, which stands for the alloy with equal parts"], "caution": "Some of these results are doubtful; see the notes after them.", "electron_barrier_eV": 0.8, "hole_barrier_eV": 0.93, "hse06_band_gap_eV": 1.73, "interface_energy_J_per_m2": 0.62, "interface_energy_with_no_reservoir_J_per_m2": 1.02, "values_are": "means over the cells", "cells_without_a_result": 0, "barrier_standard_error_eV": 0.17, "barrier_standard_error_is": "from the difference between a cell's two interfaces", "chemical_potentials_against_the_elements_eV": {"In": -0.28, "Ga": -0.58, "P": -0.42, "Ti": -0.42}, "cells": [{"contact_face": "(100)", "contact_strains_percent": [-1.4, -6.5], "area_angstrom2": 114.3, "formula": "Ga103In32P65Ti60", "electron_barrier_eV": 0.8, "hole_barrier_eV": 0.93, "interface_energy_J_per_m2": 0.62, "rough_electron_barriers_at_the_semiconductors_upper_and_lower_faces_from_the_field_in_its_middle_eV": [0.63, 0.97], "depth_of_the_deepest_atom_whose_bonding_differs_from_the_bulks_angstrom": 3.8, "k_mesh": [4, 2, 1], "largest_force_eV_per_angstrom": 0.066, "relaxation_settled": true, "thickest_mixed_layer_angstrom": 2.1, "contact_atoms": 133, "contact_atoms_over_3.6_angstrom_from_the_semiconductors": 90, "structure_from_the_learned_potential": {"lattice_angstrom": [[4.002, 5.714, 0.0], [-12.006, 11.427, 0.0], [-1.173, -1.236, 42.671]], "species": ["Ga", "Ga", "Ga", "Ga", "Ga", "Ti", "Ti", "Ti", "Ti", "Ti", "Ga", "Ga", "Ga", "Ga", "Ga", "Ti", "Ti", "Ti", "Ti", "Ga", "P", "Ga", "Ga", "Ga", "Ti", "P", "P", "Ti", "Ti", "Ti", "Ti", "P", "In", "P", "In", "Ti", "P", "In", "P", "P", "P", "P", "Ga", "Ga", "Ga", "Ga", "Ga", "In", "In", "In", "In", "In", "P", "P", "P", "P", "P", "Ga", "P", "Ga", "P", "Ga", "P", "Ga", "P", "Ga", "P", "P", "In", "P", "In", "P", "In", "P", "In", "P", "In", "Ga", "P", "Ga", "P", "Ga", "P", "Ga", "P", "Ga", "P", "P", "In", "P", "In", "P", "In", "P", "In", "P", "In", "Ga", "P", "Ga", "P", "Ga", "P", "Ga", "P", "Ga", "P", "P", "In", "P", "In", "P", "In", "P", "In", "P", "In", "Ga", "P", "Ga", "P", "Ga", "P", "Ga", "P", "Ga", "P", "P", "P", "P", "P", "In", "P", "In", "In", "In", "In", "Ga", "Ga", "Ga", "P", "P", "Ga", "Ga", "P", "P", "P", "In", "In", "P", "P", "In", "Ti", "P", "In", "Ti", "Ti", "Ti", "P", "Ti", "Ga", "Ga", "Ga", "Ga", "P", "Ti", "Ti", "Ti", "Ti", "Ti", "Ga", "Ga", "Ga", "Ga", "Ga", "Ti", "Ti", "Ti", "Ti", "Ti", "Ga", "Ga", "Ga", "Ga", "Ga", "Ti", "Ti", "Ti", "Ti", "Ti", "Ga", "Ga", "Ga", "Ga", "Ga", "Ga", "Ga", "Ga", "Ga", "Ga", "Ga", "Ga", "Ga", "Ga", "Ga", "Ti", "Ti", "Ti", "Ti", "Ti", "Ga", "Ga", "Ga", "Ga", "Ga", "Ti", "Ti", "Ti", "Ti", "Ti", "Ga", "Ga", "Ga", "Ga", "Ga", "Ti", "Ti", "Ti", "Ti", "Ti", "Ga", "Ga", "Ga", "Ga", "Ga", "Ti", "Ti", "Ti", "Ti", "Ti", "Ga", "Ga", "Ga", "Ga", "Ga", "Ga", "Ga", "Ga", "Ga", "Ga", "Ga", "Ga", "Ga", "Ga", "Ga", "Ti", "Ti", "Ti", "Ti", "Ti"], "cartesian_positions_angstrom": [[-0.9, 5.62, -15.954], [-2.553, 9.032, -15.899], [-9.732, 10.141, -15.894], [0.696, 2.165, -15.892], [-4.117, 12.557, -15.74], [-0.054, 8.002, -15.536], [1.572, 4.585, -15.519], [-8.852, 12.551, -15.416], [-1.634, 11.426, -15.388], [-7.229, 9.301, -15.301], [2.42, 6.968, -14.849], [-7.944, 14.93, -14.791], [-3.222, 4.642, -14.799], [-4.759, 8.078, -14.605], [-6.299, 11.729, -14.378], [-2.365, 7.016, -13.945], [-0.717, 3.754, -13.99], [-3.967, 10.469, -13.821], [-11.046, 11.535, -13.864], [-1.41, 9.419, -13.561], [-8.584, 10.817, -13.532], [-6.988, 7.17, -13.49], [-10.175, 14.174, -13.57], [0.209, 6.19, -13.528], [-5.523, 14.175, -13.424], [-0.505, 1.7, -12.702], [-2.207, 5.039, -12.532], [1.183, 8.356, -12.363], [2.345, 5.3, -12.339], [-4.546, 5.93, -12.33], [-8.302, 12.938, -12.21], [-7.596, 15.375, -12.278], [-6.934, 9.132, -11.568], [-4.52, 9.995, -11.565], [-2.907, 7.969, -11.105], [-9.522, 10.342, -11.268], [-0.722, 9.392, -11.24], [0.46, 3.555, -11.031], [-5.928, 13.165, -10.348], [-9.968, 12.716, -10.275], [-6.174, 6.955, -10.166], [1.743, 7.039, -10.245], [-8.099, 17.117, -10.064], [-7.655, 11.566, -9.888], [-4.193, 11.521, -9.87], [-4.17, 5.641, -9.771], [-0.349, 5.972, -9.702], [-2.017, 8.383, -8.223], [-1.964, 2.793, -8.072], [-5.929, 8.507, -8.068], [-9.944, 14.195, -8.066], [-5.999, 14.343, -8.038], [-7.918, 10.165, -7.992], [-8.021, 15.875, -8.009], [-3.986, 10.127, -7.954], [0.038, 4.352, -7.936], [-4.02, 4.312, -7.901], [-8.004, 11.427, -6.003], [-6.003, 12.735, -6.003], [-4.002, 5.714, -6.003], [-2.001, 7.021, -6.003], [-4.002, 11.427, -6.003], [-6.003, 7.021, -6.003], [4.002, 5.714, -6.003], [-10.005, 12.735, -6.003], [-0.0, 5.714, -6.003], [2.001, 7.021, -6.003], [-8.004, 10.119, -4.002], [-6.003, 14.284, -4.002], [-4.002, 4.406, -4.002], [-2.001, 8.57, -4.002], [-4.002, 10.119, -4.002], [-6.003, 8.57, -4.002], [-8.004, 15.833, -4.002], [2.001, 2.857, -4.002], [-0.0, 4.406, -4.002], [-2.001, 2.857, -4.002], [-8.004, 11.427, -2.001], [-6.003, 12.735, -2.001], [-4.002, 5.714, -2.001], [-2.001, 7.021, -2.001], [-4.002, 11.427, -2.001], [-6.003, 7.021, -2.001], [4.002, 5.714, -2.001], [-10.005, 12.735, -2.001], [-0.0, 5.714, -2.001], [2.001, 7.021, -2.001], [-8.004, 10.119, 0.0], [-6.003, 14.284, 0.0], [-4.002, 4.406, 0.0], [-2.001, 8.57, 0.0], [-4.002, 10.119, 0.0], [-6.003, 8.57, 0.0], [-8.004, 15.833, 0.0], [2.001, 2.857, 0.0], [-0.0, 4.406, 0.0], [-2.001, 2.857, 0.0], [-8.004, 11.427, 2.001], [-6.003, 12.735, 2.001], [-4.002, 5.714, 2.001], [-2.001, 7.021, 2.001], [-4.002, 11.427, 2.001], [-6.003, 7.021, 2.001], [4.002, 5.714, 2.001], [-10.005, 12.735, 2.001], [0.0, 5.714, 2.001], [2.001, 7.021, 2.001], [-8.004, 10.119, 4.002], [-6.003, 14.284, 4.002], [-4.002, 4.406, 4.002], [-2.001, 8.57, 4.002], [-4.002, 10.119, 4.002], [-6.003, 8.57, 4.002], [-8.004, 15.833, 4.002], [2.001, 2.857, 4.002], [-0.0, 4.406, 4.002], [-2.001, 2.857, 4.002], [-8.004, 11.427, 6.003], [-6.003, 12.735, 6.003], [-4.002, 5.714, 6.003], [-2.001, 7.021, 6.003], [-4.002, 11.427, 6.003], [-6.003, 7.021, 6.003], [4.002, 5.714, 6.003], [-10.005, 12.735, 6.003], [0.0, 5.714, 6.003], [2.001, 7.021, 6.003], [-0.024, 4.331, 7.851], [-8.021, 15.764, 7.935], [-3.985, 4.425, 7.964], [-7.999, 10.033, 8.027], [-2.021, 8.665, 7.955], [-4.005, 10.249, 8.092], [-10.023, 14.255, 7.999], [-5.937, 8.565, 8.07], [-2.029, 2.778, 8.09], [-6.036, 14.182, 8.101], [0.024, 5.668, 9.741], [-8.108, 17.003, 9.929], [-3.869, 5.77, 9.893], [-1.909, 7.04, 9.861], [-10.101, 12.587, 9.914], [-8.098, 11.258, 10.041], [-3.932, 11.615, 10.111], [1.975, 6.982, 10.199], [-5.891, 7.274, 10.361], [-6.116, 12.721, 10.368], [-0.408, 3.752, 11.462], [-6.68, 15.139, 11.454], [-3.697, 4.26, 11.744], [-3.764, 10.021, 11.916], [-1.588, 8.223, 12.06], [-5.705, 5.654, 12.21], [-8.136, 10.02, 12.27], [-10.095, 13.317, 12.334], [1.546, 7.839, 12.605], [-5.785, 8.781, 12.661], [-7.339, 12.324, 12.832], [0.756, 5.621, 12.999], [-9.038, 15.828, 13.115], [-3.743, 7.293, 13.682], [-2.331, 4.547, 13.827], [-5.224, 11.163, 13.768], [-0.302, 0.993, 13.865], [-6.929, 14.532, 14.066], [-4.489, 13.756, 14.12], [-9.789, 11.057, 14.174], [0.384, 3.54, 14.232], [-2.847, 9.885, 14.227], [-0.977, 6.753, 14.405], [-6.055, 6.723, 14.714], [-0.31, 9.157, 15.104], [-9.17, 13.651, 15.058], [-7.399, 10.26, 15.08], [1.456, 5.774, 15.299], [-1.828, 2.522, 15.781], [-5.017, 9.083, 15.731], [-8.135, 16.049, 15.823], [-6.643, 12.701, 15.804], [-3.448, 5.823, 15.922], [-4.166, 11.582, 16.062], [0.652, 1.39, 16.186], [-2.527, 8.18, 16.328], [-0.912, 4.825, 16.341], [-5.669, 15.062, 16.359], [1.425, 3.695, 17.079], [-0.182, 7.148, 17.107], [-1.87, 10.597, 17.007], [-7.398, 8.159, 16.971], [-9.034, 11.735, 17.021], [-8.041, 14.123, 17.666], [2.383, 6.161, 17.676], [-3.283, 3.874, 17.664], [-4.855, 7.264, 17.675], [-6.489, 10.649, 17.554], [-7.122, 16.582, 18.281], [-0.715, 2.862, 18.287], [-2.309, 6.283, 18.342], [-3.964, 9.732, 18.257], [-5.497, 13.058, 18.268], [-10.131, 13.283, 18.982], [0.274, 5.296, 18.969], [-1.368, 8.74, 18.957], [-2.945, 12.133, 18.971], [-8.538, 9.828, 18.908], [2.814, 4.28, 19.585], [1.204, 7.732, 19.599], [-4.407, 5.422, 19.603], [-6.022, 8.859, 19.561], [-7.59, 12.237, 19.556], [-6.873, 14.599, 20.319], [-0.464, 0.913, 20.348], [-2.071, 4.36, 20.36], [-3.696, 7.786, 20.333], [-5.279, 11.19, 20.363], [0.403, 3.318, 20.708], [-1.202, 6.768, 20.722], [-2.813, 10.179, 20.723], [-4.407, 13.599, 20.711], [-9.993, 11.287, 20.702], [-9.105, 13.698, 21.514], [1.299, 5.721, 21.523], [-0.313, 9.17, 21.538], [-5.927, 6.879, 21.534], [-7.51, 10.28, 21.535], [-8.204, 16.098, 22.329], [-1.81, 2.417, 22.324], [-3.436, 5.873, 22.337], [-5.026, 9.273, 22.354], [-6.618, 12.689, 22.351], [0.669, 1.37, 22.696], [-0.941, 4.821, 22.704], [-2.555, 8.27, 22.72], [-4.155, 11.68, 22.718], [-5.737, 15.082, 22.718], [1.398, 3.715, 23.45], [-0.225, 7.17, 23.448], [-1.843, 10.622, 23.484], [-7.428, 8.298, 23.51], [-9.019, 11.716, 23.467], [-8.059, 14.131, 24.099], [2.334, 6.146, 24.054], [-3.282, 3.881, 24.064], [-4.896, 7.334, 24.135], [-6.491, 10.723, 24.101], [-7.101, 16.598, 24.752], [-0.688, 2.865, 24.723], [-2.324, 6.328, 24.724], [-3.938, 9.798, 24.813], [-5.478, 13.141, 24.835], [-10.142, 13.294, 25.394], [0.237, 5.307, 25.346], [-1.389, 8.747, 25.373], [-2.939, 12.212, 25.516], [-8.583, 9.883, 25.444], [2.812, 4.303, 25.97], [1.203, 7.746, 25.941], [-4.41, 5.443, 25.974], [-6.051, 8.963, 26.119], [-7.604, 12.261, 26.022]]}, "structure_relaxed_in_r2scan": {"lattice_angstrom": [[4.002, 5.714, 0.0], [-12.006, 11.427, 0.0], [-1.745, -1.363, 42.798]], "species": ["Ga", "Ga", "Ga", "Ga", "Ga", "Ti", "Ti", "Ti", "Ti", "Ti", "Ga", "Ga", "Ga", "Ga", "Ga", "Ti", "Ti", "Ti", "Ti", "Ga", "P", "Ga", "Ga", "Ga", "Ti", "P", "P", "Ti", "Ti", "Ti", "Ti", "P", "In", "P", "In", "Ti", "P", "In", "P", "P", "P", "P", "Ga", "Ga", "Ga", "Ga", "Ga", "In", "In", "In", "In", "In", "P", "P", "P", "P", "P", "Ga", "P", "Ga", "P", "Ga", "P", "Ga", "P", "Ga", "P", "P", "In", "P", "In", "P", "In", "P", "In", "P", "In", "Ga", "P", "Ga", "P", "Ga", "P", "Ga", "P", "Ga", "P", "P", "In", "P", "In", "P", "In", "P", "In", "P", "In", "Ga", "P", "Ga", "P", "Ga", "P", "Ga", "P", "Ga", "P", "P", "In", "P", "In", "P", "In", "P", "In", "P", "In", "Ga", "P", "Ga", "P", "Ga", "P", "Ga", "P", "Ga", "P", "P", "P", "P", "P", "In", "P", "In", "In", "In", "In", "Ga", "Ga", "Ga", "P", "P", "Ga", "Ga", "P", "P", "P", "In", "In", "P", "P", "In", "Ti", "P", "In", "Ti", "Ti", "Ti", "P", "Ti", "Ga", "Ga", "Ga", "Ga", "P", "Ti", "Ti", "Ti", "Ti", "Ti", "Ga", "Ga", "Ga", "Ga", "Ga", "Ti", "Ti", "Ti", "Ti", "Ti", "Ga", "Ga", "Ga", "Ga", "Ga", "Ti", "Ti", "Ti", "Ti", "Ti", "Ga", "Ga", "Ga", "Ga", "Ga", "Ga", "Ga", "Ga", "Ga", "Ga", "Ga", "Ga", "Ga", "Ga", "Ga", "Ti", "Ti", "Ti", "Ti", "Ti", "Ga", "Ga", "Ga", "Ga", "Ga", "Ti", "Ti", "Ti", "Ti", "Ti", "Ga", "Ga", "Ga", "Ga", "Ga", "Ti", "Ti", "Ti", "Ti", "Ti", "Ga", "Ga", "Ga", "Ga", "Ga", "Ti", "Ti", "Ti", "Ti", "Ti", "Ga", "Ga", "Ga", "Ga", "Ga", "Ga", "Ga", "Ga", "Ga", "Ga", "Ga", "Ga", "Ga", "Ga", "Ga", "Ti", "Ti", "Ti", "Ti", "Ti"], "cartesian_positions_angstrom": [[-0.272, 5.737, -16.0], [-1.927, 9.149, -15.976], [-9.067, 10.325, -16.149], [1.358, 2.307, -16.07], [-3.451, 12.654, -15.927], [0.655, 8.118, -15.651], [2.257, 4.731, -15.686], [-8.161, 12.7, -15.651], [-0.968, 11.593, -15.549], [-6.599, 9.424, -15.538], [3.121, 7.096, -15.006], [-7.279, 15.118, -15.138], [-2.513, 4.79, -14.856], [-4.047, 8.23, -14.682], [-5.616, 11.836, -14.642], [-1.631, 7.118, -13.911], [-0.068, 3.832, -14.051], [-3.356, 10.612, -13.83], [-10.425, 11.669, -14.033], [-0.732, 9.581, -13.837], [-7.946, 11.002, -13.741], [-6.333, 7.35, -13.69], [-9.437, 14.269, -13.831], [0.953, 6.264, -13.717], [-4.866, 14.345, -13.907], [-0.041, 1.777, -12.761], [-1.424, 5.15, -12.279], [1.617, 8.492, -12.495], [3.09, 5.273, -12.507], [-3.829, 5.934, -12.569], [-7.941, 12.934, -12.068], [-6.926, 15.134, -12.742], [-6.854, 9.036, -11.594], [-4.375, 9.946, -11.694], [-2.692, 8.035, -10.966], [-9.286, 10.684, -11.644], [-0.478, 9.363, -11.555], [1.561, 3.296, -11.271], [-6.002, 12.958, -10.193], [-9.776, 12.614, -10.03], [-6.166, 7.012, -10.036], [1.894, 7.085, -10.362], [-8.008, 17.043, -10.068], [-7.562, 11.291, -9.776], [-4.147, 11.465, -9.929], [-4.189, 5.657, -9.947], [0.153, 5.441, -10.259], [-2.052, 8.485, -8.171], [-2.008, 2.769, -8.137], [-5.942, 8.513, -8.003], [-9.954, 14.282, -7.972], [-6.023, 14.276, -8.042], [-7.961, 10.047, -7.862], [-7.993, 15.883, -7.99], [-4.016, 10.141, -7.947], [-0.011, 4.379, -8.05], [-4.014, 4.37, -7.978], [-8.004, 11.427, -6.003], [-6.003, 12.735, -6.003], [-4.002, 5.714, -6.003], [-2.001, 7.021, -6.003], [-4.002, 11.427, -6.003], [-6.003, 7.021, -6.003], [4.002, 5.714, -6.003], [-10.005, 12.735, -6.003], [0.0, 5.714, -6.003], [2.001, 7.021, -6.003], [-8.004, 10.119, -4.002], [-6.003, 14.284, -4.002], [-4.002, 4.406, -4.002], [-2.001, 8.57, -4.002], [-4.002, 10.119, -4.002], [-6.003, 8.57, -4.002], [-8.004, 15.833, -4.002], [2.001, 2.857, -4.002], [0.0, 4.406, -4.002], [-2.001, 2.857, -4.002], [-8.004, 11.427, -2.001], [-6.003, 12.735, -2.001], [-4.002, 5.714, -2.001], [-2.001, 7.021, -2.001], [-4.002, 11.427, -2.001], [-6.003, 7.021, -2.001], [4.002, 5.714, -2.001], [-10.005, 12.735, -2.001], [0.0, 5.714, -2.001], [2.001, 7.021, -2.001], [-8.004, 10.119, 0.0], [-6.003, 14.284, 0.0], [-4.002, 4.406, 0.0], [-2.001, 8.57, 0.0], [-4.002, 10.119, 0.0], [-6.003, 8.57, 0.0], [-8.004, 15.833, 0.0], [2.001, 2.857, 0.0], [0.0, 4.406, 0.0], [-2.001, 2.857, 0.0], [-8.004, 11.427, 2.001], [-6.003, 12.735, 2.001], [-4.002, 5.714, 2.001], [-2.001, 7.021, 2.001], [-4.002, 11.427, 2.001], [-6.003, 7.021, 2.001], [4.002, 5.714, 2.001], [-10.005, 12.735, 2.001], [0.0, 5.714, 2.001], [2.001, 7.021, 2.001], [-8.004, 10.119, 4.002], [-6.003, 14.284, 4.002], [-4.002, 4.406, 4.002], [-2.001, 8.57, 4.002], [-4.002, 10.119, 4.002], [-6.003, 8.57, 4.002], [-8.004, 15.833, 4.002], [2.001, 2.857, 4.002], [0.0, 4.406, 4.002], [-2.001, 2.857, 4.002], [-8.004, 11.427, 6.003], [-6.003, 12.735, 6.003], [-4.002, 5.714, 6.003], [-2.001, 7.021, 6.003], [-4.002, 11.427, 6.003], [-6.003, 7.021, 6.003], [4.002, 5.714, 6.003], [-10.005, 12.735, 6.003], [0.0, 5.714, 6.003], [2.001, 7.021, 6.003], [-0.02, 4.341, 7.862], [-8.037, 15.767, 7.944], [-3.972, 4.422, 7.961], [-8.011, 10.042, 8.016], [-2.015, 8.669, 7.95], [-4.0, 10.248, 8.075], [-10.034, 14.242, 8.014], [-5.947, 8.58, 8.057], [-2.013, 2.771, 8.1], [-6.048, 14.186, 8.097], [0.014, 5.666, 9.787], [-8.142, 16.98, 9.971], [-3.858, 5.79, 9.877], [-1.9, 7.061, 9.864], [-10.116, 12.56, 9.932], [-8.067, 11.298, 10.031], [-3.897, 11.63, 10.086], [1.971, 6.998, 10.22], [-5.831, 7.293, 10.334], [-6.097, 12.751, 10.349], [-0.431, 3.689, 11.471], [-6.694, 15.142, 11.47], [-3.706, 4.34, 11.765], [-3.787, 10.064, 11.914], [-1.582, 8.289, 12.027], [-5.732, 5.715, 12.188], [-8.097, 10.008, 12.248], [-10.034, 13.334, 12.322], [1.511, 7.836, 12.709], [-5.753, 8.755, 12.709], [-7.325, 12.313, 12.895], [0.765, 5.58, 12.937], [-8.988, 15.833, 13.116], [-3.704, 7.277, 13.665], [-2.26, 4.513, 13.87], [-5.2, 11.147, 13.771], [-0.272, 0.999, 13.849], [-6.858, 14.541, 14.088], [-4.397, 13.696, 14.115], [-9.762, 11.064, 14.156], [0.429, 3.533, 14.254], [-2.823, 9.886, 14.215], [-0.927, 6.771, 14.352], [-5.98, 6.702, 14.752], [-0.277, 9.153, 15.114], [-9.131, 13.636, 15.01], [-7.34, 10.231, 15.041], [1.51, 5.788, 15.229], [-1.783, 2.51, 15.801], [-4.955, 9.052, 15.724], [-8.079, 16.022, 15.809], [-6.602, 12.687, 15.788], [-3.372, 5.809, 15.926], [-4.114, 11.557, 16.064], [0.711, 1.366, 16.163], [-2.455, 8.17, 16.282], [-0.843, 4.835, 16.309], [-5.586, 15.043, 16.3], [1.49, 3.698, 17.022], [-0.113, 7.152, 17.108], [-1.796, 10.582, 16.997], [-7.328, 8.145, 16.957], [-8.963, 11.712, 16.981], [-7.991, 14.102, 17.63], [2.446, 6.159, 17.639], [-3.218, 3.871, 17.649], [-4.798, 7.244, 17.645], [-6.416, 10.627, 17.507], [-7.05, 16.564, 18.234], [-0.636, 2.868, 18.258], [-2.234, 6.293, 18.329], [-3.88, 9.706, 18.234], [-5.43, 13.049, 18.226], [-10.07, 13.274, 18.936], [0.35, 5.294, 18.95], [-1.304, 8.733, 18.945], [-2.881, 12.115, 18.945], [-8.471, 9.814, 18.871], [2.892, 4.274, 19.531], [1.276, 7.748, 19.546], [-4.337, 5.424, 19.567], [-5.944, 8.842, 19.521], [-7.515, 12.224, 19.497], [-6.811, 14.583, 20.286], [-0.412, 0.911, 20.313], [-2.012, 4.364, 20.344], [-3.624, 7.775, 20.34], [-5.207, 11.173, 20.332], [0.479, 3.322, 20.673], [-1.12, 6.772, 20.713], [-2.728, 10.173, 20.709], [-4.335, 13.593, 20.674], [-9.929, 11.281, 20.645], [-9.027, 13.693, 21.456], [1.374, 5.73, 21.485], [-0.237, 9.171, 21.522], [-5.84, 6.869, 21.515], [-7.429, 10.272, 21.49], [-8.132, 16.095, 22.273], [-1.748, 2.425, 22.299], [-3.348, 5.859, 22.336], [-4.935, 9.266, 22.333], [-6.528, 12.678, 22.294], [0.754, 1.375, 22.624], [-0.852, 4.832, 22.667], [-2.459, 8.264, 22.699], [-4.049, 11.676, 22.686], [-5.645, 15.08, 22.646], [1.466, 3.72, 23.411], [-0.157, 7.183, 23.46], [-1.75, 10.611, 23.501], [-7.327, 8.303, 23.478], [-8.927, 11.709, 23.415], [-7.975, 14.13, 24.022], [2.406, 6.165, 23.997], [-3.199, 3.885, 24.064], [-4.808, 7.325, 24.102], [-6.387, 10.728, 24.053], [-7.012, 16.6, 24.67], [-0.624, 2.877, 24.696], [-2.237, 6.317, 24.748], [-3.842, 9.783, 24.802], [-5.38, 13.14, 24.748], [-10.08, 13.302, 25.29], [0.317, 5.31, 25.308], [-1.287, 8.75, 25.41], [-2.852, 12.212, 25.488], [-8.466, 9.892, 25.374], [2.888, 4.344, 25.853], [1.285, 7.749, 25.953], [-4.334, 5.451, 25.983], [-5.945, 8.938, 26.06], [-7.487, 12.284, 25.951]]}}], "notes_on_the_results": {"notes": ["in its cell the two crystals have mixed, so the interface isn't abrupt: the barrier there is that of the mixed layer found, and not of the contact's own crystal and face, and the interface energy includes the heat of that reaction, as far as this thin cell and short search let it go", "the search could add or remove atoms at the chemical potentials given, as if from a reservoir, and the interface energy includes what that gained; had the two crystals been their only source, with pure elements left over or the alloy's proportions shifted, the same cells would give 1.02 J/m², or less if those elements reacted in turn"]}, "run_times": ["structure search with the learned potential PET-MAD (260 atoms): 1,700 s on 16 vCPUs (AMD EPYC).", "r²SCAN relaxation of a contact's cell in our DFT code, 2 runs (260 atoms): 452 to 944 s each on 32 vCPUs (AMD EPYC, Intel Xeon).", "r²SCAN single point of the bulk semiconductor in our DFT code (4 atoms): 4 s on 16 vCPUs (AMD EPYC).", "r²SCAN single points of the bulk references in our DFT code, 5 runs (1 to 10 atoms): 4 to 11 s each on 8 vCPUs (AMD EPYC, Intel Xeon).", "r²SCAN single points of the bulk references in our DFT code (2 atoms): 6 s on 16 vCPUs (AMD EPYC).", "r²SCAN single point of a contact's cell in our DFT code (260 atoms): 180 s on 60 vCPUs (AMD EPYC)."]}